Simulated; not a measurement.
{"formula": "Hf3SiO8", "space_group": "P-43m", "property": "electric field gradients and quadrupole couplings", "method": {"name": "r²SCAN", "program": "dft", "known_error": "In our tests on 74 crystals, 83 quadrupole couplings of various elements lay typically 10% from the measured ones, and within 25% four times in five, though small ones can be far off."}, "notes": ["The gradients are for atoms at rest. Vzz is the tensor's principal value of largest size. A coupling is the size of eQVzz/h, for the isotope's tabulated quadrupole moment Q (Stone, IAEA, INDC(NDS)-0833, 2021). A site's number counts its element's sites in the structure's order.", "Spin–orbit coupling is left out, which can move the gradients at and beside Hf. In our tests it moved some heavy elements' by next to nothing, and Bi's in Bi₂Se₃ by over half.", "The remaining notes are on the crystal's structure and ground state.", "The gap in r²SCAN is typically 20 to 30% too narrow, by our tests."], "structure": {"cell": {"a": 4.998}, "sites": [["Hf", "3c", 0, 0.5, 0.5], ["Si", "1a", 0, 0, 0], ["O", "4e", 0.193, 0.193, 0.193], ["O", "4e", 0.6957, 0.6957, 0.6957]], "relaxed_in": "r²SCAN", "starting_structure": "a calculated one from the Alexandria database"}, "values": {"sites": {"Hf": {"Vzz_1e21_V_per_m2": -41.9, "asymmetry": 0.0, "isotope": "177Hf", "quadrupole_coupling_size_MHz": 3415, "highest_NQR_line_MHz": 732}, "Si": {"Vzz_1e21_V_per_m2": 0.0}, "O1": {"Vzz_1e21_V_per_m2": 4.92, "asymmetry": 0.0, "Vzz_axis": "along ⟨111⟩ (towards a neighbouring Si)", "isotope": "17O", "quadrupole_coupling_size_MHz": 3.05, "highest_NQR_line_MHz": 0.914}, "O2": {"Vzz_1e21_V_per_m2": -4.35, "asymmetry": 0.0, "Vzz_axis": "along ⟨111⟩", "isotope": "17O", "quadrupole_coupling_size_MHz": 2.69, "highest_NQR_line_MHz": 0.808}}}, "ground_state": {"method": "r²SCAN", "program": "dft", "energy_above_hull_meV_per_atom": 69, "magnetic_order": "none"}, "notes_on_the_results": {"notes": ["By Löwdin's projections, O1's p orbital along the axis of Vzz holds 1.62 electrons, and the two across it 1.74 each on average; O2's p orbital along the axis of Vzz holds 1.73 electrons, and the two across it 1.63 each on average. These counts move charge from anions to cations, so they compare only between sites with like neighbours, and to about 0.03 electron. In our tests an imbalance of under 0.2 electron followed the gradient poorly."]}, "run_times": {"this_property": ["r²SCAN single point with electric field gradients (12 atoms, 500 k-points): 10 s on 4 vCPUs (AMD EPYC).", "r²SCAN single point (12 atoms, 500 k-points): 13 s on 4 vCPUs (AMD EPYC).", "Together these used 92 vCPU-seconds."]}}